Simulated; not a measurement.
{"formula": "Sc2Fe3Si", "space_group": "P6_3/mmc", "property": "surface energy and work function", "of": {"face": "(0 0 0 1)", "termination": "half a plane of Si, with Sc at 0.49 Å beneath it as cut"}, "method": {"name": "r²SCAN on a slab", "program": "dft", "known_error": "In our r²SCAN tests on four faces of Fe and Ni, work functions were 0.25 to 1.0 eV too low, and Fe's mean surface energy matched measurement; other magnets' are untested."}, "notes": ["The slab was started in the crystal's magnetic order, and no other was tried at the face.", "The surface stress is rough: in our test on one face of a metal, it went from 0.8 to 1.9 N/m with the mesh and the thickness.", "The moments are sizes, for each element's outermost atoms, however deep those lie. Each is within a sphere whose radius is about 0.4 of its atom's shortest bond, so a change in that bond at the face changes the value by that alone.", "The cut leaves half of one plane on each side, and a face that ends in a whole plane can have very different values.", "The cut breaks 27.8 Sc–Fe (2.87 Å), 13.9 Fe–Si (2.49 Å), 13.9 Sc–Sc (3.04 Å) and 13.9 Sc–Si (2.92 Å) bonds per nm², for the two new faces together.", "The slab is bare and stoichiometric. A learned potential (PET-OMat) chose its cut and starting positions, from which r²SCAN relaxed it. A reconstruction may have been missed, and no other thickness was tried.", "The remaining notes are on the crystal's structure and ground state.", "r²SCAN can give a metal moments that are too large, or that the real one lacks, and can choose the wrong order."], "structure": {"cell": {"a": 4.994, "c": 8.051}, "sites": [["Sc", "4f", "1/3", "2/3", 0.0607], ["Fe", "6h", 0.8297, 0.6594, 0.25], ["Si", "2a", 0, 0, 0]], "relaxed_in": "r²SCAN", "starting_structure": "a calculated one from the Materials Project", "slab": {"atoms": 48, "thickness_A": 16.1, "surface_cell": {"a": 4.99, "b": 8.65, "gamma": 90.0}}}, "values": {"surface_energy_J_per_m2": 2.18, "work_function_eV": 3.4, "tensile_surface_stress_averaged_over_directions_N_per_m": 2.4, "outer_atoms_move_out_from_slab_middle_A": {"Si": -0.15}, "moment_within_spheres_of_topmost_atoms_μB": {"Fe": 2.44}, "their_moment_within_spheres_in_the_crystal_μB": {"Fe": 2.37}}, "ground_state": {"method": "r²SCAN", "program": "dft", "energy_above_hull_meV_per_atom": 0, "magnetic_order": "antiferromagnetic"}, "notes_on_the_results": {"notes": ["Another cut of this face gives 2.17 J/m², as the mean of its two sides."]}, "run_times": {"this_property": ["The learned potential PET-OMat, first guess at the structure, which DFT may not use (12 atoms): 9 s on 4 vCPUs (Intel Xeon).", "The learned potential PET-OMat, screening and relaxations of candidate slabs, 3 runs (at most 96 atoms): from 54 s (1 face) to 2.2 min (12 faces) on 16 vCPUs (Intel Xeon), summing to 4.2 min.", "r²SCAN relaxation in a fixed cell, 4 runs (spin-polarised, cell with vacuum): from 54 s (24 atoms, 64 k-points, 5 steps) to 7.7 min (48 atoms, 32 k-points, 5 steps) on 16 vCPUs (AMD EPYC), summing to 16 min.", "r²SCAN single point, 5 runs (spin-polarised): from 81 s (12 atoms, 1,210 k-points) to 5.0 min (48 atoms, 77 k-points, cell with vacuum) on 16 vCPUs, summing to 14 min.", "r²SCAN single point, 2 runs (spin-polarised): 62 s (12 atoms, 1,089 k-points) and 1.9 min (24 atoms, 121 k-points, cell with vacuum) on 4 vCPUs (Intel Xeon 6975P-C).", "r²SCAN single point (24 atoms, 693 k-points, spin-polarised): 8 s on one H100 GPU.", "Together these used 9.3 vCPU-hours and 8 s of an H100.", "These runs were for 4 cuts of its faces together."]}}